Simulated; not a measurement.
{"material": "amorphous SiO₂/largely crystalline HfO₂ with an oxide layer of 50% Ce and 50% Dy", "family": "dipole layers between amorphous silica and largely crystalline hafnia", "design": {"dopant": "Ce", "codopant": "Dy", "share": 50}, "added_cations_1e14_per_cm2": {"Ce": 3.63, "Dy": 3.63}, "method": "Learned potentials made this structure. NEP89 quenched the two films, and PET-MAD relaxed them, and then, with every mass set to 25 u, melted the middle of the stack at 5000 K, held it at 3200 K for 4.5 ps, cooled it to 1400 K in 9 ps and then to 100 K, and relaxed it. r²SCAN in our DFT code at 500 eV (PAW, Γ point, dipole correction) then relaxed it for up to 12 steps, towards 0.12 eV/Å. Atoms tagged 0 stayed where the potentials put them, and those tagged 2 moved as one body. The undoped stacks' and crystalline oxides' values were calculated beforehand in our DFT code, with the same PAW files. A threshold shift is the vacuum step of a blank, which is the same stack with a layer of HfO₂, less this stack's. The learned potential is poor for open 4f shells, so it melted Y in place of Dy, and only the DFT relaxation tells the two apart. There Dy is trivalent, with its 4f electrons held in the core, so their levels are left out of the gap.", "check_against_measurements": "This method missed its check: for six elements, differences between mean shifts were 0.32 V off, where 0.25 was allowed and predicting no change gives 0.44. That supports a large change's direction, and not its size. The other quantities are unchecked. No measured shift was compared for Ce. Measured with Dy alone, in other stacks: about −0.25 V from a 1 nm cap, of which an unknown share reached the interface (Van Elshocht et al., Journal of Vacuum Science and Technology B 27, 209, 2009).", "limits": "There is no silicon channel, gate metal or fixed charge, and the layer was put at the interface by hand. The potentials have no explicit long-range electrostatics. PET-MAD's energies favour large dipoles more than r²SCAN's do, so it probably exaggerates differences between layers. The slab's free faces can set its gap. The melt's height is fixed by an assumed volume for each oxide, which the added thickness mostly repeats.", "note": "This is one small glass. Its step scatters from glass to glass by 0.6 to 1.2 V, depending on the layer, so only the mean of many is a prediction. A state's shares are as our DFT code divides it among the atoms, and another division would give other shares.", "caution": "Some of these results are doubtful; see the notes after them.", "zero_of_the_shifts": "The blank only adds HfO₂ to HfO₂, which should shift nothing, yet its vacuum step lies 0.26 ± 0.05 V from that of the stack with no layer, for an unknown cause. So the zero of these shifts is unsure by about that much, and those from the blank were mostly more negative than the measured ones.", "threshold_shift_of_all_cells_V": {"mean": -0.493, "standard_error": 0.064, "cells": 121, "mean_from_the_stack_with_no_layer": -0.224}, "r2SCAN": {"vacuum_step_hafnia_less_silica_eV": -0.949, "slab_gap_eV": 0.739, "highest_filled_state_shares": {"O": 0.95, "Si": 0.0, "Hf": 0.05, "Ce": 0.0, "Dy": 0.0}, "lowest_empty_state_shares": {"O": 0.03, "Si": 0.0, "Hf": 0.0, "Ce": 0.97, "Dy": 0.0}, "threshold_shift_V": 0.201, "largest_force_left_eV_per_angstrom": 0.098, "dopants": {"Ce": {"effective_coordination_number": 4.74, "oxygen_bond_angstrom": 2.211, "share_of_its_oxygens_on_Si": 0.5, "share_of_its_oxygens_on_Hf": 0.55}, "Dy": {"effective_coordination_number": 5.63, "oxygen_bond_angstrom": 2.28, "share_of_its_oxygens_on_Si": 0.52, "share_of_its_oxygens_on_Hf": 0.67}}, "Si_O_Si_bridges": 37, "oxygens_on_one_Si": 22, "O_O_bonds": 0}, "structure_from_the_learned_potentials": {"cell_angstrom": [10.5, 10.5, 29.0], "elements": "O Si Si O Si Si O O O O O O O O Si Si O Si O O Si O Si O O O O O O O O O Si Si Si Si O Si O O O O O O O O O Si Si Si O O Si O Si Si Si O O Si O Si O O O O O O O O Si O O O O Hf O Hf Hf O O Hf O O Hf O O O O O O O O O Hf O O O O Hf Hf O Hf Hf Hf O O Hf O Hf O O Hf Hf Hf O Hf O Hf Hf O Hf O O O O O O O O O O O O Hf O O Hf O O Hf Hf O O O O O Ce Ce O O Dy Ce O Dy O O Dy O Dy O O Ce O O O", "tags": "0011110101001001111010101000011110000011100111111000010001011110000010012121122121112112222211121212122112222122222112121111111221211112222112121111111111111111111111", "positions_angstrom": [[3.792, 8.636, 7.546], [7.759, 6.128, 5.813], [9.372, 0.74, 8.952], [3.817, 0.783, 12.483], [10.103, 8.934, 8.477], [6.146, 3.131, 11.494], [2.529, 9.743, 5.617], [4.066, 5.139, 9.715], [0.84, 8.974, 7.42], [9.663, 7.428, 8.805], [9.82, 1.981, 7.948], [0.315, 0.647, 5.928], [10.472, 10.024, 9.705], [5.934, 2.507, 5.522], [5.158, 8.145, 8.287], [1.052, 0.64, 17.622], [8.705, 1.24, 10.29], [3.152, 1.264, 8.939], [2.286, 1.61, 14.888], [5.305, 6.587, 7.905], [0.994, 4.814, 12.434], [7.894, 6.068, 7.424], [2.467, 0.16, 11.764], [7.062, 10.428, 5.477], [8.828, 5.121, 9.775], [6.581, 5.103, 5.365], [7.075, 1.338, 7.675], [5.059, 8.904, 5.239], [7.426, 7.683, 5.404], [5.136, 8.318, 9.902], [6.46, 8.969, 17.911], [6.188, 2.729, 9.923], [8.639, 5.096, 11.41], [0.003, 4.905, 5.952], [1.467, 10.311, 6.701], [2.9, 5.617, 5.746], [6.392, 8.9, 7.544], [5.436, 4.038, 5.83], [2.45, 9.072, 12.086], [4.677, 2.079, 15.942], [8.425, 6.528, 12.06], [0.161, 3.307, 5.798], [8.515, 2.015, 5.626], [5.893, 7.201, 14.135], [6.148, 2.121, 12.773], [7.29, 4.222, 11.728], [2.912, 2.744, 9.562], [5.67, 5.803, 15.036], [6.084, 1.421, 8.961], [7.073, 1.446, 6.056], [10.377, 5.223, 7.551], [4.625, 1.343, 8.254], [3.629, 8.592, 5.91], [9.968, 4.341, 12.056], [6.535, 8.962, 5.905], [9.963, 1.967, 6.328], [4.356, 5.309, 8.169], [1.034, 6.369, 12.728], [9.2, 5.596, 5.23], [3.334, 3.963, 10.519], [2.994, 0.224, 10.177], [7.777, 9.044, 17.019], [8.924, 9.968, 7.961], [1.372, 5.433, 5.278], [4.016, 4.548, 5.159], [2.956, 5.472, 7.371], [5.168, 4.098, 7.445], [2.117, 0.875, 7.775], [7.352, 9.709, 12.772], [3.246, 7.139, 5.338], [9.157, 5.873, 8.403], [4.508, 3.618, 11.644], [4.255, 7.413, 23.841], [2.685, 9.423, 14.849], [0.758, 10.227, 23.796], [6.164, 10.14, 19.562], [4.444, 9.131, 20.157], [0.757, 3.607, 22.306], [4.258, 8.859, 22.319], [4.798, 6.439, 16.3], [6.009, 5.022, 21.825], [2.63, 4.94, 19.485], [7.615, 3.809, 20.281], [1.26, 9.54, 17.434], [4.256, 3.606, 22.308], [7.173, 5.285, 15.255], [4.152, 6.35, 19.595], [6.009, 10.272, 21.835], [0.756, 4.973, 23.781], [7.754, 10.226, 23.796], [7.759, 4.974, 23.781], [2.507, 5.021, 21.825], [0.688, 8.809, 20.106], [9.032, 3.37, 18.168], [9.516, 9.911, 19.835], [7.754, 2.169, 23.837], [5.232, 1.144, 18.675], [7.754, 7.414, 23.84], [7.878, 0.002, 16.298], [6.006, 6.269, 23.411], [3.504, 0.346, 16.059], [4.255, 2.167, 23.839], [0.757, 8.861, 22.322], [0.35, 2.294, 14.54], [8.748, 1.507, 17.557], [2.507, 2.492, 22.024], [9.507, 7.746, 22.03], [7.757, 8.86, 22.32], [9.505, 10.273, 21.84], [6.042, 5.267, 19.709], [6.006, 7.746, 22.028], [2.506, 10.273, 21.837], [9.506, 6.268, 23.412], [9.505, 1.025, 23.42], [2.506, 6.268, 23.411], [1.137, 0.957, 12.201], [8.513, 4.372, 16.42], [0.757, 2.169, 23.836], [9.207, 4.83, 19.635], [6.006, 1.022, 23.418], [9.109, 9.104, 18.003], [1.517, 8.088, 13.63], [4.617, 4.625, 14.555], [2.987, 4.104, 17.648], [6.056, 4.197, 17.989], [3.879, 9.042, 17.118], [7.777, 9.016, 20.306], [9.506, 2.494, 22.026], [4.261, 10.225, 23.793], [10.142, 8.864, 13.37], [4.258, 4.972, 23.782], [9.526, 5.726, 17.693], [3.164, 6.999, 14.345], [0.093, 1.29, 16.414], [4.417, 8.253, 15.262], [9.507, 5.021, 21.824], [6.005, 2.493, 22.025], [7.755, 3.608, 22.307], [2.507, 7.747, 22.029], [4.22, 3.704, 19.995], [4.622, 2.857, 17.952], [2.506, 1.024, 23.419], [7.719, 6.228, 19.54], [0.757, 7.413, 23.84], [0.743, 4.318, 20.03], [5.238, 10.121, 14.933], [1.601, 3.83, 13.643], [10.494, 7.542, 17.188], [2.922, 8.367, 18.995], [6.202, 0.218, 10.04], [2.006, 4.478, 11.207], [8.173, 7.803, 13.71], [5.426, 9.638, 11.58], [2.551, 1.24, 17.674], [2.647, 5.575, 15.93], [7.759, 2.524, 16.084], [9.26, 1.427, 13.736], [9.592, 0.101, 12.006], [10.1, 3.91, 15.39], [7.086, 1.026, 14.516], [0.014, 0.957, 18.839], [0.852, 6.981, 15.446], [3.87, 2.687, 13.799], [7.925, 0.778, 19.19], [1.932, 6.529, 18.075], [8.262, 7.91, 15.975]]}, "structure_after_r2SCAN": {"cell_angstrom": [10.5, 10.5, 29.0], "elements": "O Si Si O Si Si O O O O O O O O Si Si O Si O O Si O Si O O O O O O O O O Si Si Si Si O Si O O O O O O O O O Si Si Si O O Si O Si Si Si O O Si O Si O O O O O O O O Si O O O O Hf O Hf Hf O O Hf O O Hf O O O O O O O O O Hf O O O O Hf Hf O Hf Hf Hf O O Hf O Hf O O Hf Hf Hf O Hf O Hf Hf O Hf O O O O O O O O O O O O Hf O O Hf O O Hf Hf O O O O O Ce Ce O O Dy Ce O Dy O O Dy O Dy O O Ce O O O", "tags": "0011110101001001111010101000011110000011100111111000010001011110000010012121122121112112222211121212122112222122222112121111111221211112222112121111111111111111111111", "positions_angstrom": [[3.792, 8.636, 7.546], [7.759, 6.128, 5.813], [9.339, 0.727, 8.914], [3.671, 0.659, 12.486], [10.096, 8.927, 8.46], [6.221, 2.999, 11.384], [2.529, 9.743, 5.617], [4.017, 5.23, 9.726], [0.84, 8.974, 7.42], [9.648, 7.426, 8.82], [9.82, 1.981, 7.948], [0.315, 0.647, 5.928], [10.442, 10.033, 9.681], [5.934, 2.507, 5.522], [5.158, 8.145, 8.287], [0.97, 0.343, 17.259], [8.617, 1.197, 10.232], [3.142, 1.338, 8.892], [2.238, 1.594, 14.682], [5.305, 6.587, 7.905], [1.016, 4.757, 12.402], [7.894, 6.068, 7.424], [2.295, 0.189, 11.707], [7.062, 10.428, 5.477], [8.85, 5.039, 9.736], [6.581, 5.103, 5.365], [7.075, 1.338, 7.675], [5.059, 8.904, 5.239], [7.426, 7.683, 5.404], [5.098, 8.335, 9.898], [6.374, 8.777, 17.597], [6.279, 2.744, 9.794], [8.703, 4.928, 11.365], [0.003, 4.905, 5.952], [1.467, 10.311, 6.701], [2.9, 5.617, 5.746], [6.392, 8.9, 7.544], [5.436, 4.038, 5.83], [2.115, 9.104, 11.862], [4.71, 1.933, 15.502], [8.476, 6.351, 12.011], [0.161, 3.307, 5.798], [8.515, 2.015, 5.626], [5.796, 7.087, 13.859], [6.085, 1.864, 12.529], [7.394, 4.02, 11.735], [2.935, 2.872, 9.368], [5.587, 5.689, 14.742], [6.086, 1.4, 8.93], [7.073, 1.446, 6.056], [10.377, 5.223, 7.551], [4.625, 1.343, 8.254], [3.629, 8.592, 5.91], [10.046, 4.169, 11.983], [6.535, 8.962, 5.905], [9.963, 1.967, 6.328], [4.356, 5.309, 8.169], [1.02, 6.332, 12.351], [9.2, 5.596, 5.23], [3.407, 3.949, 10.455], [2.902, 0.395, 10.179], [7.71, 8.814, 16.736], [8.92, 9.952, 7.916], [1.372, 5.433, 5.278], [4.016, 4.548, 5.159], [2.956, 5.472, 7.371], [5.168, 4.098, 7.445], [2.117, 0.875, 7.775], [7.292, 9.58, 12.56], [3.246, 7.139, 5.338], [9.157, 5.873, 8.403], [4.62, 3.536, 11.489], [4.229, 7.214, 23.486], [2.599, 9.339, 14.576], [0.732, 10.028, 23.441], [6.115, 9.981, 19.233], [4.401, 8.955, 19.8], [0.731, 3.408, 21.951], [4.232, 8.66, 21.964], [4.718, 6.291, 16.017], [5.983, 4.823, 21.47], [2.623, 4.726, 19.099], [7.562, 3.632, 19.916], [1.132, 9.234, 17.108], [4.23, 3.407, 21.953], [7.059, 5.101, 14.91], [4.097, 6.174, 19.27], [5.983, 10.073, 21.48], [0.73, 4.774, 23.426], [7.729, 10.027, 23.441], [7.733, 4.774, 23.426], [2.481, 4.822, 21.47], [0.659, 8.577, 19.753], [9.035, 3.119, 17.88], [9.476, 9.687, 19.509], [7.728, 1.97, 23.482], [5.228, 0.98, 18.216], [7.728, 7.214, 23.485], [7.861, -0.26, 15.974], [5.98, 6.07, 23.056], [3.488, 0.25, 15.733], [4.229, 1.968, 23.484], [0.731, 8.661, 21.966], [0.222, 2.136, 14.286], [8.706, 1.29, 17.255], [2.482, 2.293, 21.669], [9.481, 7.547, 21.675], [7.731, 8.661, 21.965], [9.48, 10.074, 21.485], [6.075, 5.155, 19.409], [5.98, 7.547, 21.673], [2.48, 10.074, 21.482], [9.48, 6.068, 23.056], [9.479, 0.826, 23.065], [2.48, 6.069, 23.056], [1.012, 1.051, 12.224], [8.264, 4.172, 16.218], [0.731, 1.97, 23.481], [9.206, 4.596, 19.307], [5.98, 0.822, 23.063], [9.035, 8.857, 17.707], [1.388, 7.994, 13.414], [4.507, 4.546, 14.245], [3.051, 3.895, 17.261], [6.18, 4.146, 17.596], [3.787, 8.917, 16.837], [7.711, 8.831, 19.953], [9.48, 2.295, 21.671], [4.235, 10.026, 23.438], [10.009, 8.76, 13.264], [4.232, 4.773, 23.427], [9.42, 5.482, 17.382], [3.051, 6.894, 14.074], [0.027, 1.02, 16.06], [4.31, 8.101, 15.029], [9.481, 4.822, 21.469], [5.979, 2.294, 21.67], [7.729, 3.409, 21.952], [2.481, 7.548, 21.674], [4.283, 3.527, 19.571], [4.755, 2.778, 17.604], [2.48, 0.824, 23.064], [7.753, 6.069, 19.279], [0.731, 7.214, 23.485], [0.745, 4.113, 19.666], [5.202, 9.889, 14.601], [1.544, 3.98, 13.784], [10.39, 7.298, 16.899], [2.86, 8.153, 18.694], [6.147, 0.21, 10.017], [2.16, 4.167, 11.402], [8.068, 7.681, 13.547], [5.364, 9.662, 11.573], [2.457, 0.939, 17.339], [2.517, 5.379, 15.582], [7.506, 2.306, 15.967], [9.082, 1.278, 13.592], [9.462, -0.013, 11.912], [9.788, 3.639, 15.122], [6.91, 0.917, 14.383], [-0.032, 0.695, 18.492], [0.725, 6.764, 15.115], [3.717, 2.668, 13.556], [7.889, 0.574, 18.88], [1.869, 6.294, 17.751], [8.159, 7.615, 15.753]]}, "notes_on_the_results": {"known_limit": "Where our DFT code holds a lanthanide's 4f shell in the core, it uses pslibrary's PAW files with an added f projector. That projector was set by agreement with VASP, so a repeat in VASP isn't wholly independent. "}, "run_times": ["melt and quench of 2 cells with the learned potential PET-MAD, 64 runs (166 atoms): 2,069 to 6,482 s each on 4 vCPUs (AMD EPYC, Intel Xeon).", "r²SCAN relaxation in our DFT code, 128 runs (166 atoms): 449 to 12,205 s each on 16 vCPUs (AMD EPYC, Intel Xeon).", "HSE06 single point in our DFT code, 3 runs (166 atoms): 586 to 864 s each on 16 vCPUs (AMD EPYC, Intel Xeon)."]}